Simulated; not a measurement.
{"formula": "LiNbF6", "space_group": "R-3", "property": "Seebeck coefficient against doping and temperature", "of": {"carriers": "holes"}, "method": {"name": "Boltzmann equation at a constant relaxation time, on r²SCAN's bands with spin–orbit coupling", "program": "The DFT code and BoltzTraP2 26.3.1", "known_error": "In our only tests with gaps over 1 eV in r²SCAN, on three oxides and TiCoSb, whose gaps reach 2.2 eV, it fell short of all 14 measured coefficients, typically by a third."}, "notes": ["BoltzTraP2 interpolated the bands from 60 k-points that symmetry leaves distinct, and misses further points near the edges by about 2 meV.", "Each mass is that of one parabolic band with as many holes and the same conductivity or Seebeck coefficient.", "The values without an axis are for grains of all orientations side by side.", "While one sign of carrier conducts, the coefficient depends on how the relaxation time changes with energy, and not on its length. The second set of values has scattering in proportion to the density of states, which in doped crystals missed measurements by more, nearly always falling short, and sometimes had the wrong sign.", "Doping only moves the Fermi level in the static crystal's bands, which is crude at 10²¹ per cm³. Phonon drag and polarons are left out, and whether the crystal can be so doped or so heated isn't calculated.", "The remaining notes are on the crystal's structure and ground state.", "The gap of a halide in r²SCAN is typically 25 to 35% too narrow, by our tests."], "caution": "Some of these results are doubtful; see the notes after them.", "structure": {"cell": {"a": 5.203, "c": 13.611}, "sites": [["Li", "3a", 0, 0, 0], ["Nb", "3b", 0, 0, 0.5], ["F", "18f", 0.0091, 0.4027, 0.2475]], "relaxed_in": "r²SCAN", "starting_structure": "a calculated one from the Materials Project"}, "values": {"net_doping_per_cm3": [1e+18, 1e+19, 1e+20, 1e+21], "seebeck_coefficient_microvolt_per_K": {"300 K": [881, 683, 484, 286], "600 K": [922, 724, 525, 326], "900 K": [953, 755, 556, 358]}, "seebeck_coefficient_with_scattering_by_density_of_states_microvolt_per_K": {"300 K": [840, 642, 444, 253], "600 K": [912, 714, 516, 318], "900 K": [954, 756, 557, 360]}, "seebeck_coefficient_by_axis_microvolt_per_K": {"a": {"300 K": [890, 691, 493, 293], "600 K": [927, 729, 530, 331], "900 K": [956, 758, 560, 361]}, "c": {"300 K": [868, 670, 471, 274], "600 K": [913, 715, 516, 318], "900 K": [947, 749, 551, 352]}}, "conductivity_over_relaxation_time_1e18_per_ohm_m_s": {"300 K": [0.0019, 0.019, 0.19, 1.9], "600 K": [0.0014, 0.014, 0.14, 1.4], "900 K": [0.0011, 0.011, 0.11, 1.1]}, "conductivity_over_relaxation_time_by_axis_1e18_per_ohm_m_s": {"a": {"300 K": [0.0017, 0.017, 0.17, 1.7], "600 K": [0.0013, 0.013, 0.13, 1.3], "900 K": [0.0011, 0.011, 0.11, 1.1]}, "c": {"300 K": [0.0023, 0.023, 0.23, 2.2], "600 K": [0.0015, 0.015, 0.15, 1.5], "900 K": [0.0012, 0.012, 0.12, 1.1]}}, "fermi_level_below_the_valence_band_top_eV": {"300 K": [-0.2, -0.14, -0.08, -0.02], "600 K": [-0.46, -0.34, -0.22, -0.1], "900 K": [-0.73, -0.55, -0.37, -0.19]}, "conductivity_mass_in_electron_masses": {"300 K": [15, 15, 15, 15], "600 K": [20, 20, 20, 20], "900 K": [25, 25, 26, 26]}, "seebeck_mass_in_electron_masses": {"300 K": [20, 20, 20, 20], "600 K": [14, 14, 14, 14], "900 K": [12, 12, 12, 12]}, "highest_power_factor_over_relaxation_time_1e10_W_per_m_K2_s": {"300 K": 15, "600 K": 15, "900 K": 14}, "doping_at_that_power_factor_per_cm3": {"300 K": 1e+21, "600 K": 1e+21, "900 K": 1e+21}, "seebeck_coefficient_at_that_power_factor_microvolt_per_K": {"300 K": 286, "600 K": 326, "900 K": 358}, "gap_of_these_bands_eV": 6.1}, "ground_state": {"method": "r²SCAN", "program": "dft", "energy_above_hull_meV_per_atom": 0, "magnetic_order": "none"}, "notes_on_the_results": {"notes": ["The holes are so heavy that they may hop rather than move in bands, which the calculation assumes.", "The bands have a gap of 6.10 eV, against a gap of 6.13 eV without spin–orbit coupling.", "Within 0.3 eV of their top, the valence bands have maxima at Γ (one valley), at Γ (one valley, 0.02 eV lower) and at a point near k = (0.08, 0.21, 0.19) (one valley, 0.17 eV lower). Here k is in the reciprocal axes of the conventional cell. Valleys with a barrier of under 15 meV between them count as one.", "The highest power factor is sought among the dopings of 10¹⁷ to 10²¹ per cm³ that give the coefficient the carriers' own sign, and leave the Fermi level within 0.5 eV of the gap. At 300, 600 and 900 K it is still rising at one of those limits."]}, "run_times": {"this_property": ["r²SCAN+SOC single point with band energies, 2 runs (8 atoms, 98 k-points): 3 s (bands at 40 k-points) and 7 s (bands at 60 k-points) on 16 vCPUs (AMD EPYC).", "BoltzTraP2, band interpolation and Boltzmann transport (8 atoms, 13 bands, 60 irreducible k-points): 8 s on 4 vCPUs (AMD EPYC).", "BoltzTraP2, band interpolation and search for valleys (8 atoms, 13 bands, 60 irreducible k-points): 2 s on 4 vCPUs (AMD EPYC).", "Together these used 3.3 vCPU-minutes."]}}